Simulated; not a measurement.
{"formula": "La12Ni5Ga", "space_group": "Immm", "property": "plasma frequency and Fermi velocity", "method": {"name": "r²SCAN", "program": "The DFT code and BoltzTraP2 26.3.1", "known_error": "In our tests on 28 metals, its plasma frequencies missed the measured ones by 13% in the median and were mostly too high, most of all in the magnets Fe and FeSn, at 1.7 and 2.6 times the measured."}, "notes": ["BoltzTraP2 interpolated the bands from 1245 irreducible k-points. The sums over the Fermi surface are at 300 K, without spin–orbit coupling. The plasma frequency is Drude's, unscreened. All electrons are taken to have one mean free path λ, which isn't calculated. Correlations that make electrons heavier are left out."], "values": {"plasma_frequency_eV": 2.05, "rms_fermi_velocity_1e5_m_per_s": 2.35, "resistivity_times_mean_free_path_1e-16_ohm_m2": 29.6, "lowest_plasma_frequency_eV": 1.98, "highest_plasma_frequency_eV": 2.12, "resistivity_times_mean_free_path_along_best_axis_1e-16_ohm_m2": 27.1, "resistivity_times_mean_free_path_along_worst_axis_1e-16_ohm_m2": 32.0}, "structure": {"cell": {"a": 9.666, "b": 10.056, "c": 10.511}, "sites": [["La", "8l", 0, 0.1858, 0.199], ["La", "8m", 0.3074, 0, 0.3295], ["La", "8n", 0.3091, 0.1783, 0], ["Ni", "2a", 0, 0, 0], ["Ni", "4g", 0, 0.3662, 0], ["Ni", "4j", 0.5, 0, 0.129], ["Ga", "2c", 0.5, 0.5, 0]], "relaxed_in": "r²SCAN", "starting_structure": "a calculated one from the Alexandria database"}, "ground_state": {"method": "r²SCAN", "program": "dft", "energy_above_hull_meV_per_atom": 8, "magnetic_order": "none"}, "notes_on_the_results": {"notes": ["The plasma frequency is 2.12 eV along c, 2.05 along b and 1.98 along a, with a root mean square of 2.05. On their own k-mesh, these sums have 0.83 states per eV and atom at the Fermi level.", "The resistivity times λ is 27.1 × 10⁻¹⁶ Ω m² along c, 30.0 along b and 32.0 along a, with a harmonic mean of 29.6."]}, "run_times": {"this_property": ["r²SCAN single point with band energies, 10 runs (18 atoms, 96 k-points): from 34 s (bands at 38 k-points) to 3.5 min (bands at 622 k-points) on 16 vCPUs, summing to 18 min.", "BoltzTraP2, band interpolation and Boltzmann transport, 5 runs (18 atoms, 10 bands): from 3 s (38 irreducible k-points) to 10 s (1,245 irreducible k-points) on 4 vCPUs (AMD EPYC), summing to 25 s.", "Together these used 4.9 vCPU-hours."]}}